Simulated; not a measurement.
{"formula": "BiCuOTe", "space_group": "P4/nmm", "property": "surface energy and work function", "of": {"face": "(1 0 1)", "termination": "Bi, with CuO at 0.47 Å beneath it as cut"}, "method": {"name": "r²SCAN on a slab", "program": "dft", "known_error": "In our r²SCAN tests, work functions were 0.2 eV too low on average and up to 0.7 (37 faces of 16 crystals), and five elements' mean surface energies within 21% of measurement; compounds' are untested."}, "notes": ["The surface stress is rough: in our test on one face of a metal, it went from 0.8 to 1.9 N/m with the mesh and the thickness.", "The cut breaks 4.8 Bi–O (2.35 Å), 4.8 Cu–Cu (2.85 Å) and 4.8 Cu–Te (2.65 Å) bonds per nm², besides 9.5 Bi–Te (3.42 Å) contacts, for the two new faces together.", "The slab is bare and stoichiometric. A learned potential (PET-OMat) chose its cut and starting positions, from which r²SCAN relaxed it, with its middle held. A reconstruction may have been missed, and no other thickness was tried.", "The values leave out spin–orbit coupling.", "The remaining notes are on the crystal's structure and ground state.", "r²SCAN puts Cu's and Ag's filled d levels too high, so such a compound's gap is typically 0.6 to 1.1 eV too narrow, and can close."], "caution": "Some of these results are doubtful; see the notes after them.", "values": {"surface_energy_J_per_m2": 0.37, "work_function_eV": 3.61, "tensile_surface_stress_averaged_over_directions_N_per_m": 0.1, "outer_atoms_move_out_from_slab_middle_A": {"Bi": -0.27}}, "structure": {"origin_choice": 2, "cell": {"a": 4.026, "c": 9.644}, "sites": [["Bi", "2c", 0.25, 0.25, 0.3741], ["Cu", "2a", 0.75, 0.25, 0], ["O", "2b", 0.75, 0.25, 0.5], ["Te", "2c", 0.25, 0.25, 0.8219]], "relaxed_in": "r²SCAN", "starting_structure": "a calculated one from the Materials Project", "slab": {"atoms": 24, "thickness_A": 11.1, "surface_cell": {"a": 4.03, "b": 10.45, "gamma": 90.0}}}, "ground_state": {"method": "r²SCAN", "program": "dft", "energy_above_hull_meV_per_atom": 24, "magnetic_order": "none"}, "notes_on_the_results": {"notes": ["Relaxing moves Cu atoms by up to 1.0 Å, so the values are of a face that has rearranged, and may no longer end as it was cut.", "The atoms of so soft a crystal can stay where the learned potential left them, with forces under the limit, so the outer atoms' moves are unsure.", "Another cut of this face gives 0.46 J/m²."]}, "run_times": {"this_property": ["The learned potential PET-OMat, first guess at the structure, which DFT may not use (8 atoms): 15 s on 4 vCPUs (AMD EPYC).", "The learned potential PET-OMat, screening and relaxations of candidate slabs, 3 runs (at most 112 atoms): from 40 s (1 face) to 5.5 min (12 faces) on 16 vCPUs (AMD EPYC), summing to 7.1 min.", "r²SCAN relaxation in a fixed cell (32 atoms, 27 k-points, cell with vacuum, 6 steps): 1.7 min on 4 vCPUs (Intel Xeon 6975P-C).", "r²SCAN relaxation in a fixed cell, 3 runs (24 atoms, 36 k-points, cell with vacuum, 6 steps): 38 to 44 s each on 16 vCPUs (AMD EPYC), summing to 2.0 min.", "r²SCAN single point, 4 runs: from 42 s (8 atoms, 1,512 k-points) to 2.9 min (32 atoms, 70 k-points, cell with vacuum) on 4 vCPUs (Intel Xeon), summing to 6.4 min.", "r²SCAN single point, 3 runs (24 atoms, 84 k-points, cell with vacuum): 33 to 40 s each on 16 vCPUs (AMD EPYC), summing to 1.8 min.", "r²SCAN single point with band energies (24 atoms, 84 k-points, bands at 21 k-points, cell with vacuum): 47 s on 16 vCPUs (AMD EPYC).", "Together these used 3.7 vCPU-hours.", "These runs were for 4 cuts of its faces together."]}}